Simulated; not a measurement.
{"formula": "Tl2BeSnF6", "space_group": "P1", "property": "effective masses", "method": {"name": "r²SCAN without spin–orbit coupling or phonons, as the bare bands' conductivity masses, averaged over each edge's carriers at 300 K", "program": "The DFT code and BoltzTraP2 26.3.1", "known_error": "Without spin–orbit coupling, masses in compounds of Tl, Pb, Bi, Po or At can be far off, and in our tests on two lead chalcogenides were about four times the measured ones or more."}, "notes": ["A carrier's mass is the harmonic mean over directions.", "The distance to the next band is the least at one k-point, among the states within 0.1 eV of the edge.", "Spin–orbit coupling on its heavy atoms can change the masses markedly.", "Coordinates of k are in the reciprocal axes of the conventional cell.", "The remaining notes are on the crystal's structure and ground state.", "Without spin–orbit coupling, the gap in r²SCAN of a halide of Tl or Pb is typically about 10% too narrow.", "With spin–orbit coupling a gap in r²SCAN is usually too narrow, so it needn't be nearer the real one than the gap without."], "caution": "The crystal's structure or ground state is in some doubt; see the notes after the results.", "values": {"electron_mass_mₑ": 1.1, "electron_masses_by_direction_mₑ": {"at 12° from a": 0.65, "at 19° from [01−1]": 1.2, "at 16° from [011]": 3.4}, "electron_density_of_states_mass_mₑ": 1.9, "effective_density_of_conduction_states_at_300_K_per_cm3": 6.7e+19, "conduction_bottom_at": "near k = (0.53, 0.45, −0.64)", "distance_to_the_next_conduction_band_eV": 0.73, "hole_mass_mₑ": 2.1, "hole_masses_by_direction_mₑ": {"at 18° from the normal to the ab plane": 1.4, "at 13° from [110]": 2.0, "at 16° from [1−10]": 5.0}, "hole_density_of_states_mass_mₑ": 3.7, "effective_density_of_valence_states_at_300_K_per_cm3": 1.8e+20, "valence_top_at": "near k = (0.48, 0.36, −0.65)", "distance_to_the_next_valence_band_eV": 1.07}, "structure": {"cell": {"a": 5.704, "b": 5.237, "c": 6.969, "alpha": 110.6, "beta": 110.92, "gamma": 91.03}, "sites": [["Tl", "1a", 0, 0, 0], ["Tl", "1a", 0.2513, 0.8261, 0.5881], ["Be", "1a", 0.708, 0.5045, 1.0115], ["Sn", "1a", 0.6176, 1.2406, 0.3982], ["F", "1a", 0.5777, 0.3291, 1.0971], ["F", "1a", 0.5893, 0.76, 0.0003], ["F", "1a", 0.7184, 0.6634, 0.5478], ["F", "1a", 0.6913, 0.3049, 0.7755], ["F", "1a", 0.99, 0.2243, 0.4519], ["F", "1a", 0.9966, 0.5871, 0.1617]], "relaxed_in": "r²SCAN", "starting_structure": "a calculated one from the Alexandria database"}, "ground_state": {"method": "r²SCAN", "program": "dft", "energy_above_hull_meV_per_atom": 38, "magnetic_order": "none"}, "notes_on_the_results": {"notes": ["The remaining notes are on the crystal's structure and ground state.", "The crystal's relaxation moved far from the starting structure."]}, "run_times": {"this_property": ["r²SCAN single point with band energies, 5 runs (10 atoms, 64 k-points): from 6 s (bands at 263 k-points) to 28 s (bands at 284 k-points) on 16 vCPUs, summing to 67 s.", "r²SCAN single point with band energies (10 atoms, 64 k-points, bands at 2 k-points): 23 s on 4 vCPUs (Intel Xeon).", "BoltzTraP2, band interpolation and Boltzmann transport (10 atoms, 3 bands, 681 irreducible k-points): 10 s on 4 vCPUs (AMD EPYC).", "Together these used 20 vCPU-minutes."]}}